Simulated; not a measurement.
{"material": "NbO on In₂AsP(001)", "family": "metallic compounds on III–V and II–VI semiconductors", "design": {"semiconductor": "In2AsP", "face": "(001)", "contact": "NbO"}, "name": "NbO on In₂AsP(001)", "semiconductor": "In2AsP", "semiconductor_face": "(001)", "contact": "NbO", "contact_structure": "relaxed from COD 1010410", "contact_space_group": "Pm-3m", "spin": "none, so any magnetic order is left out", "terminating_element": null, "segregated_element": null, "method": "Periodic cells of alternating semiconductor and contact, each with two interfaces and its own orientation of the contact, which takes the strain. The learned potential PET-MAD chose each cell's endings and arrangement. Our DFT code then relaxed all but the semiconductor's middle in r²SCAN (PAW, 480 eV). A barrier joins r²SCAN's Fermi level to the bulk's HSE06 band edges through the electrostatic potential in that middle, with spin–orbit coupling in the valence edge. It and the interface energy are means of the cell's two interfaces. The interface energy is against the bulk semiconductor and the strained contact, whose strain energy is the learned potential's, at the chemical potentials given, which are in the middle of any range that is left free, and against the pure element for any added atoms. That with no reservoir has each cell at the potentials that favour it least, of those that the two crystals allow with the difference between the two mixed elements held as given. A relaxation has settled once its forces are under 0.12 eV/Å and the next step promises under 0.03 eV, or once they are under 0.35 eV/Å and two steps have gained under 0.03 eV.", "check_against_measurements": {"summary": "This method failed its comparison with measurements on such contacts. Against 47 published barriers of cleanly laid contacts on III–V crystals, nearly all pure metals and two on an antimony-covered face, it was 0.30 eV off (root mean square), and 0.19 eV too low on average. The difference between two contacts on one crystal was 0.22 eV off, which is worse than the 0.17 eV of predicting none, though the difference between two semiconductors under one metal did beat that. These compounds, the ordered alloys and interface energies are unchecked. So these values are this method's, and aren't known to be a real contact's.", "properties": {}}, "notes": ["arsenic's chemical potential is against its layers as r²SCAN relaxed them, which lie much further apart than in grey arsenic", "every interface is clean and at 0 K; the search lets the outer 3 to 4 Å of each crystal mix, which for a reactive metal can take up most or all of the contact, as that may be only 11 Å thick", "the search is short and can miss the lowest arrangement, and the barriers have no image lowering or band bending", "the k-mesh is shifted to leave out the zone's centre, so states at a band's very edge aren't sampled; a negative barrier means that the Fermi level lies in the band, and its size is rough", "VASP supplied the band edges' small steps from the k-mesh to the true extrema, and the spin–orbit shift", "the two mixed elements' chemical potentials differ as the energies of formation of InAs and InP do, or as nearly as the contact allows", "In₂AsP is an ordered crystal, which stands for the alloy with equal parts"], "caution": "Some of these results are doubtful; see the notes after them.", "electron_barrier_eV": -0.17, "hole_barrier_eV": 0.92, "hse06_band_gap_eV": 0.75, "interface_energy_J_per_m2": 0.01, "interface_energy_with_no_reservoir_J_per_m2": 1.72, "values_are": "means over the cells", "cells_without_a_result": 0, "barrier_standard_error_eV": 0.5, "barrier_standard_error_is": "from these cells' scatter", "chemical_potentials_against_the_elements_eV": {"In": -0.37, "As": -0.39, "P": -0.37, "Nb": -2.22, "O": -2.22}, "cells": [{"contact_face": "(100)", "contact_strains_percent": [0.7, 0.7], "area_angstrom2": 36.1, "formula": "As10In19Nb18O22P8", "electron_barrier_eV": -0.67, "hole_barrier_eV": 1.42, "interface_energy_J_per_m2": -0.09, "k_mesh": [4, 4, 1], "largest_force_eV_per_angstrom": 0.118, "relaxation_settled": true, "thickest_mixed_layer_angstrom": 0.0, "contact_atoms": 40, "contact_atoms_over_3.6_angstrom_from_the_semiconductors": 28, "structure_from_the_learned_potential": {"lattice_angstrom": [[4.247, 4.248, 0.0], [-4.247, 4.248, 0.0], [-0.28, -2.142, 42.058]], "species": ["O", "O", "Nb", "Nb", "Nb", "Nb", "Nb", "Nb", "O", "O", "O", "O", "In", "As", "As", "In", "In", "P", "P", "In", "In", "As", "As", "In", "In", "P", "P", "In", "In", "As", "As", "In", "In", "P", "P", "In", "In", "As", "As", "In", "In", "P", "P", "In", "In", "As", "As", "In", "In", "O", "O", "O", "O", "Nb", "Nb", "O", "O", "Nb", "Nb", "O", "O", "O", "O", "Nb", "Nb", "Nb", "Nb", "Nb", "Nb", "O", "O", "O", "O", "O", "O", "Nb", "Nb"], "cartesian_positions_angstrom": [[-0.026, 2.129, -15.511], [-0.027, 6.366, -15.511], [0.056, -0.001, -15.423], [-2.147, 6.286, -15.375], [2.098, 6.451, -15.373], [-0.117, 4.247, -15.35], [2.172, 4.25, -13.411], [-2.226, 4.25, -13.395], [-4.281, 4.246, -13.385], [-2.155, 2.116, -13.355], [2.093, 2.13, -13.358], [-0.028, 4.241, -13.278], [-0.013, 4.24, -11.001], [-2.489, 4.255, -10.526], [2.47, 4.254, -10.568], [2.126, 2.141, -8.949], [2.124, 6.367, -8.95], [0.0, 6.372, -7.501], [0.0, 2.124, -7.501], [0.0, 0.0, -6.048], [0.0, 4.248, -6.048], [2.124, 4.248, -4.501], [-2.124, 4.248, -4.501], [2.124, 2.124, -2.952], [2.124, 6.372, -2.952], [0.0, 6.372, -1.5], [0.0, 2.124, -1.5], [0.0, 0.0, -0.047], [0.0, 4.248, -0.047], [2.124, 4.248, 1.5], [-2.124, 4.248, 1.5], [2.124, 2.124, 3.048], [2.124, 6.372, 3.048], [0.0, 6.372, 4.501], [0.0, 2.124, 4.501], [0.0, 0.0, 5.954], [0.0, 4.248, 5.954], [2.124, 4.248, 7.501], [-2.124, 4.248, 7.501], [2.092, 2.124, 9.037], [2.143, 6.372, 9.029], [0.002, 6.365, 10.464], [-0.014, 2.116, 10.549], [0.001, 4.29, 11.926], [0.002, 8.44, 11.929], [-2.124, 4.263, 13.51], [2.121, 4.207, 13.512], [1.696, 2.11, 15.06], [-1.961, 2.112, 14.995], [-0.176, 2.11, 16.172], [-2.947, 3.376, 16.557], [1.307, 5.094, 16.562], [-1.738, 6.354, 17.032], [0.249, 6.354, 17.728], [-0.277, 2.104, 18.166], [3.924, 4.242, 18.221], [-0.32, 4.223, 18.223], [-2.351, 4.316, 18.209], [1.895, 4.152, 18.216], [-0.358, 6.357, 20.197], [-0.357, 2.109, 20.337], [1.799, 4.231, 20.281], [-2.444, 4.228, 20.273], [1.769, 6.355, 20.077], [1.786, 2.106, 20.359], [-0.398, 6.353, 22.346], [-0.208, 2.106, 22.404], [1.81, 4.109, 22.391], [-2.44, 4.346, 22.392], [-0.318, 4.232, 22.393], [3.929, 4.227, 22.392], [-0.302, 6.354, 24.469], [-0.298, 2.107, 24.534], [1.818, 4.226, 24.496], [-2.43, 4.232, 24.494], [1.827, 6.353, 24.573], [1.824, 2.106, 24.372]]}, "structure_relaxed_in_r2scan": {"lattice_angstrom": [[4.247, 4.248, 0.0], [-4.247, 4.248, 0.0], [-0.394, -2.128, 42.037]], "species": ["O", "O", "Nb", "Nb", "Nb", "Nb", "Nb", "Nb", "O", "O", "O", "O", "In", "As", "As", "In", "In", "P", "P", "In", "In", "As", "As", "In", "In", "P", "P", "In", "In", "As", "As", "In", "In", "P", "P", "In", "In", "As", "As", "In", "In", "P", "P", "In", "In", "As", "As", "In", "In", "O", "O", "O", "O", "Nb", "Nb", "O", "O", "Nb", "Nb", "O", "O", "O", "O", "Nb", "Nb", "Nb", "Nb", "Nb", "Nb", "O", "O", "O", "O", "O", "O", "Nb", "Nb"], "cartesian_positions_angstrom": [[0.003, 2.132, -15.495], [0.003, 6.363, -15.495], [0.005, -0.0, -15.43], [-2.119, 6.379, -15.373], [2.128, 6.364, -15.373], [0.006, 4.248, -15.357], [2.207, 4.248, -13.427], [-2.199, 4.248, -13.438], [-4.245, 4.247, -13.399], [-2.121, 2.122, -13.365], [2.127, 2.125, -13.365], [0.003, 4.248, -13.287], [-0.004, 4.249, -11.042], [-2.468, 4.248, -10.546], [2.458, 4.248, -10.542], [2.123, 2.122, -8.96], [2.123, 6.374, -8.96], [0.0, 6.372, -7.501], [0.0, 2.124, -7.501], [0.0, 0.0, -6.048], [0.0, 4.248, -6.048], [2.124, 4.248, -4.501], [-2.124, 4.248, -4.501], [2.124, 2.124, -2.952], [2.124, 6.372, -2.952], [0.0, 6.372, -1.5], [0.0, 2.124, -1.5], [0.0, 0.0, -0.047], [0.0, 4.248, -0.047], [2.124, 4.248, 1.5], [-2.124, 4.248, 1.5], [2.124, 2.124, 3.048], [2.124, 6.372, 3.048], [0.0, 6.372, 4.501], [0.0, 2.124, 4.501], [0.0, 0.0, 5.954], [0.0, 4.248, 5.954], [2.124, 4.248, 7.501], [-2.124, 4.248, 7.501], [2.11, 2.124, 9.05], [2.159, 6.372, 9.036], [0.022, 6.372, 10.448], [0.002, 2.124, 10.531], [0.025, 4.296, 11.935], [0.025, 8.446, 11.936], [-2.099, 4.293, 13.503], [2.148, 4.2, 13.502], [1.697, 2.123, 15.1], [-1.961, 2.122, 15.0], [-0.177, 2.121, 16.155], [-2.94, 3.413, 16.487], [1.309, 5.077, 16.488], [-1.73, 6.37, 17.041], [0.269, 6.368, 17.638], [-0.352, 2.12, 18.153], [3.851, 4.263, 18.168], [-0.397, 4.226, 18.167], [-2.432, 4.334, 18.242], [1.815, 4.154, 18.242], [-0.44, 6.368, 20.31], [-0.447, 2.12, 20.298], [1.725, 4.233, 20.289], [-2.522, 4.256, 20.289], [1.663, 6.368, 20.156], [1.704, 2.12, 20.293], [-0.363, 6.368, 22.382], [-0.398, 2.12, 22.391], [1.722, 4.239, 22.411], [-2.526, 4.248, 22.411], [-0.403, 4.24, 22.372], [3.844, 4.249, 22.372], [-0.404, 6.368, 24.486], [-0.409, 2.12, 24.512], [1.734, 4.244, 24.494], [-2.513, 4.244, 24.493], [1.732, 6.368, 24.453], [1.706, 2.12, 24.459]]}}, {"contact_face": "(100)", "contact_strains_percent": [0.7, 0.7], "area_angstrom2": 90.2, "formula": "As25In50Nb49O56P25", "electron_barrier_eV": 0.33, "hole_barrier_eV": 0.42, "interface_energy_J_per_m2": 0.1, "k_mesh": [4, 4, 1], "largest_force_eV_per_angstrom": 0.087, "relaxation_settled": true, "thickest_mixed_layer_angstrom": 0.0, "contact_atoms": 105, "contact_atoms_over_3.6_angstrom_from_the_semiconductors": 77, "structure_from_the_learned_potential": {"lattice_angstrom": [[-8.495, 4.248, 0.0], [-4.247, -8.496, 0.0], [-5.38, -0.708, 45.245]], "species": ["O", "O", "O", "O", "O", "Nb", "Nb", "Nb", "Nb", "Nb", "Nb", "Nb", "Nb", "Nb", "Nb", "O", "O", "O", "O", "Nb", "Nb", "O", "O", "O", "O", "O", "Nb", "O", "Nb", "Nb", "O", "In", "P", "P", "P", "P", "P", "In", "In", "In", "In", "In", "As", "As", "As", "As", "As", "In", "In", "In", "In", "In", "P", "P", "P", "P", "P", "In", "In", "In", "In", "In", "As", "As", "As", "As", "As", "In", "In", "In", "In", "In", "P", "P", "P", "P", "P", "In", "In", "In", "In", "In", "As", "As", "As", "As", "As", "In", "In", "In", "In", "In", "P", "P", "P", "P", "P", "In", "In", "In", "In", "In", "As", "As", "As", "As", "As", "In", "In", "In", "In", "In", "P", "P", "P", "P", "P", "In", "In", "In", "In", "In", "As", "As", "As", "As", "As", "In", "In", "In", "In", "Nb", "O", "O", "O", "O", "O", "Nb", "O", "Nb", "O", "Nb", "O", "O", "O", "O", "O", "O", "Nb", "Nb", "O", "Nb", "Nb", "O", "Nb", "Nb", "Nb", "Nb", "Nb", "Nb", "O", "O", "O", "O", "O", "O", "O", "O", "O", "O", "Nb", "Nb", "Nb", "Nb", "Nb", "Nb", "Nb", "Nb", "Nb", "Nb", "Nb", "Nb", "Nb", "Nb", "Nb", "O", "O", "O", "O", "O", "O", "O", "O", "O", "O", "O", "O", "O", "O", "O", "Nb", "Nb", "Nb", "Nb", "Nb"], "cartesian_positions_angstrom": [[-9.907, 0.398, -18.222], [-3.97, -0.442, -18.213], [-6.51, 2.954, -18.183], [-7.364, -2.998, -18.16], [-4.814, -6.395, -18.144], [-8.271, 1.764, -18.115], [-2.697, -2.151, -18.127], [-5.585, -1.832, -18.1], [-8.739, -1.367, -18.082], [-5.138, 1.326, -18.078], [-12.043, -3.866, -18.031], [-3.116, -5.102, -18.04], [-2.267, 0.819, -18.019], [-6.054, -4.662, -17.998], [-9.067, -4.264, -17.991], [-2.673, -2.132, -16.163], [-8.149, 1.641, -16.12], [-5.284, 1.205, -16.078], [-8.607, -1.282, -16.071], [-0.964, -0.96, -16.059], [-4.367, -3.327, -16.053], [-5.698, -1.688, -16.063], [-3.075, -5.018, -16.054], [-12.018, -3.902, -16.035], [-2.252, 0.777, -16.022], [-9.087, -4.276, -16.005], [-7.813, -6.022, -16.007], [-6.069, -4.682, -16.009], [-6.958, -0.064, -15.9], [-10.352, -2.515, -15.928], [-7.07, 0.188, -14.06], [-6.558, 2.365, -13.584], [-1.372, -1.986, -13.508], [-8.232, -6.285, -13.416], [-3.581, -2.224, -13.401], [-9.732, -2.26, -13.354], [-3.392, -6.457, -13.31], [-8.791, 0.034, -12.429], [-0.066, -0.059, -12.088], [-4.224, -0.04, -12.115], [-4.032, -4.294, -11.953], [-8.566, -4.2, -11.962], [-6.514, -0.006, -10.746], [-6.314, -4.169, -10.594], [-2.156, 0.078, -10.46], [-10.681, -4.366, -10.395], [-10.499, -0.005, -10.338], [-6.382, 1.978, -8.965], [-10.618, -2.186, -8.932], [-6.372, -6.284, -8.968], [-6.376, -2.044, -9.023], [-2.116, -2.068, -8.938], [-8.495, -6.372, -7.501], [-8.495, -2.124, -7.501], [-4.247, -6.372, -7.501], [-4.247, -2.124, -7.501], [-8.495, 2.124, -7.501], [-8.495, -4.248, -6.048], [-8.495, 0.0, -6.048], [-4.247, -4.248, -6.048], [-4.247, 0.0, -6.048], [0.0, 0.0, -6.048], [-10.618, -4.248, -4.501], [-10.618, 0.0, -4.501], [-6.371, -4.248, -4.501], [-6.371, 0.0, -4.501], [-2.124, 0.0, -4.501], [-6.371, 2.124, -2.952], [-10.618, -2.124, -2.952], [-6.371, -6.372, -2.952], [-6.371, -2.124, -2.952], [-2.124, -2.124, -2.952], [-8.495, -6.372, -1.5], [-8.495, -2.124, -1.5], [-4.247, -6.372, -1.5], [-4.247, -2.124, -1.5], [-8.495, 2.124, -1.5], [-8.495, -4.248, -0.047], [-8.495, 0.0, -0.047], [-4.247, -4.248, -0.047], [-4.247, 0.0, -0.047], [0.0, 0.0, -0.047], [-10.618, -4.248, 1.5], [-10.618, 0.0, 1.5], [-6.371, -4.248, 1.5], [-6.371, 0.0, 1.5], [-2.124, 0.0, 1.5], [-6.371, 2.124, 3.048], [-10.618, -2.124, 3.048], [-6.371, -6.372, 3.048], [-6.371, -2.124, 3.048], [-2.124, -2.124, 3.048], [-8.495, -6.372, 4.501], [-8.495, -2.124, 4.501], [-4.247, -6.372, 4.501], [-4.247, -2.124, 4.501], [-8.495, 2.124, 4.501], [-8.495, -4.248, 5.954], [-8.495, 0.0, 5.954], [-4.247, -4.248, 5.954], [-4.247, 0.0, 5.954], [0.0, 0.0, 5.954], [-10.618, -4.248, 7.501], [-10.618, 0.0, 7.501], [-6.371, -4.248, 7.501], [-6.371, 0.0, 7.501], [-2.124, 0.0, 7.501], [-6.362, 2.132, 9.052], [-10.666, -2.125, 9.062], [-6.362, -6.391, 9.073], [-6.402, -2.116, 9.02], [-2.086, -2.119, 9.052], [-4.257, -1.993, 10.407], [-8.52, -2.181, 10.46], [-8.46, 2.054, 10.535], [-4.253, 2.096, 10.518], [-4.262, -6.391, 10.582], [-4.377, -4.08, 11.827], [-8.374, -0.127, 11.975], [-8.508, 4.151, 12.024], [-8.361, -4.282, 11.949], [-4.384, 0.021, 12.032], [-2.15, -4.071, 13.266], [-10.446, -4.489, 13.586], [-2.262, -0.032, 13.595], [-6.361, -3.776, 13.542], [-6.381, -0.386, 13.717], [-11.272, -2.136, 14.2], [-5.642, -6.14, 14.198], [-7.262, 1.78, 14.89], [-1.514, -2.227, 15.116], [-6.337, -1.61, 16.573], [-8.012, -2.839, 16.528], [-10.992, -2.403, 16.533], [-8.485, -5.805, 16.566], [-4.667, -0.331, 16.597], [-5.63, -6.25, 16.555], [-9.68, -4.105, 16.591], [-5.088, -3.308, 16.583], [-3.05, 0.94, 16.646], [-2.295, -3.681, 16.659], [-3.887, -4.94, 16.659], [-7.003, 3.098, 16.651], [-1.847, -0.713, 16.696], [-7.48, 0.069, 16.657], [-9.344, -1.134, 18.689], [-4.252, -7.966, 18.687], [-5.951, 1.4, 18.747], [-11.009, -2.457, 18.584], [-8.509, -5.806, 18.611], [-3.404, -2.012, 18.772], [-5.581, -6.301, 18.604], [-7.086, 3.192, 18.593], [-6.8, -4.555, 18.756], [-4.668, -0.298, 18.631], [-1.791, -0.625, 18.632], [-8.047, -2.818, 18.581], [-2.24, -3.773, 18.614], [-7.553, 0.009, 18.566], [-5.08, -3.31, 18.627], [-7.227, 3.096, 20.78], [-2.122, -3.702, 20.789], [-5.52, -6.246, 20.776], [-4.682, -0.301, 20.806], [-8.08, -2.854, 20.759], [-11.046, -2.427, 20.77], [-1.701, -0.73, 20.804], [-5.111, -3.274, 20.785], [-8.487, -5.823, 20.788], [-7.653, 0.13, 20.781], [-9.783, -4.136, 20.741], [-8.914, 1.82, 20.847], [-3.81, -4.969, 20.823], [-2.967, 0.962, 20.786], [-6.4, -1.56, 20.811], [-7.289, 3.044, 22.882], [-2.125, -3.699, 22.89], [-5.475, -6.208, 22.898], [-4.676, -0.291, 22.903], [-8.03, -2.821, 22.872], [-11.096, -2.364, 22.891], [-1.654, -0.791, 22.897], [-5.084, -3.309, 22.888], [-8.468, -5.868, 22.897], [-7.653, 0.131, 22.883], [-4.251, -7.951, 22.896], [-3.407, -1.998, 22.9], [-6.805, -4.554, 22.885], [-5.952, 1.399, 22.903], [-9.349, -1.157, 22.892], [-7.225, 3.085, 25.009], [-2.133, -3.699, 24.996], [-5.518, -6.254, 24.999], [-4.675, -0.294, 25.014], [-8.077, -2.85, 24.953], [-11.047, -2.433, 24.993], [-1.699, -0.728, 25.015], [-5.086, -3.273, 24.98], [-8.508, -5.834, 25.005], [-7.636, 0.127, 25.003], [-9.784, -4.149, 25.025], [-8.916, 1.825, 24.965], [-3.822, -4.984, 24.894], [-2.974, 0.966, 25.009], [-6.365, -1.564, 24.969]]}, "structure_relaxed_in_r2scan": {"lattice_angstrom": [[-8.495, 4.248, 0.0], [-4.247, -8.496, 0.0], [-5.165, -0.758, 45.161]], "species": ["O", "O", "O", "O", "O", "Nb", "Nb", "Nb", "Nb", "Nb", "Nb", "Nb", "Nb", "Nb", "Nb", "O", "O", "O", "O", "Nb", "Nb", "O", "O", "O", "O", "O", "Nb", "O", "Nb", "Nb", "O", "In", "P", "P", "P", "P", "P", "In", "In", "In", "In", "In", "As", "As", "As", "As", "As", "In", "In", "In", "In", "In", "P", "P", "P", "P", "P", "In", "In", "In", "In", "In", "As", "As", "As", "As", "As", "In", "In", "In", "In", "In", "P", "P", "P", "P", "P", "In", "In", "In", "In", "In", "As", "As", "As", "As", "As", "In", "In", "In", "In", "In", "P", "P", "P", "P", "P", "In", "In", "In", "In", "In", "As", "As", "As", "As", "As", "In", "In", "In", "In", "In", "P", "P", "P", "P", "P", "In", "In", "In", "In", "In", "As", "As", "As", "As", "As", "In", "In", "In", "In", "Nb", "O", "O", "O", "O", "O", "Nb", "O", "Nb", "O", "Nb", "O", "O", "O", "O", "O", "O", "Nb", "Nb", "O", "Nb", "Nb", "O", "Nb", "Nb", "Nb", "Nb", "Nb", "Nb", "O", "O", "O", "O", "O", "O", "O", "O", "O", "O", "Nb", "Nb", "Nb", "Nb", "Nb", "Nb", "Nb", "Nb", "Nb", "Nb", "Nb", "Nb", "Nb", "Nb", "Nb", "O", "O", "O", "O", "O", "O", "O", "O", "O", "O", "O", "O", "O", "O", "O", "Nb", "Nb", "Nb", "Nb", "Nb"], "cartesian_positions_angstrom": [[-10.116, 0.43, -18.132], [-4.17, -0.414, -18.144], [-6.716, 2.988, -18.106], [-7.573, -2.972, -18.093], [-5.013, -6.357, -18.083], [-8.421, 1.723, -18.039], [-2.904, -2.122, -18.063], [-5.854, -1.72, -18.046], [-8.868, -1.282, -18.031], [-5.413, 1.304, -18.017], [-12.234, -3.815, -17.998], [-3.322, -5.075, -17.978], [-2.471, 0.866, -17.991], [-6.298, -4.659, -17.945], [-9.257, -4.265, -17.924], [-2.891, -2.106, -16.102], [-8.358, 1.7, -16.053], [-5.471, 1.269, -16.022], [-8.825, -1.246, -16.048], [-1.212, -0.915, -15.986], [-4.583, -3.29, -15.973], [-5.889, -1.656, -16.003], [-3.308, -5.004, -15.976], [-12.254, -3.835, -16.0], [-2.451, 0.804, -15.984], [-9.311, -4.254, -15.965], [-7.959, -5.987, -15.962], [-6.27, -4.648, -15.946], [-7.158, -0.038, -15.928], [-10.654, -2.481, -15.685], [-7.201, 0.258, -14.024], [-6.55, 2.324, -13.604], [-1.553, -2.017, -13.573], [-8.243, -6.314, -13.398], [-3.76, -2.243, -13.432], [-9.666, -2.29, -13.329], [-3.326, -6.489, -13.322], [-8.808, 0.055, -12.462], [-0.02, -0.176, -12.19], [-4.256, -0.054, -12.076], [-4.067, -4.3, -11.951], [-8.57, -4.279, -11.896], [-6.551, -0.011, -10.724], [-6.316, -4.193, -10.55], [-2.103, 0.06, -10.515], [-10.716, -4.343, -10.386], [-10.5, 0.002, -10.369], [-6.379, 1.982, -8.962], [-10.617, -2.169, -8.925], [-6.372, -6.327, -8.962], [-6.373, -2.051, -9.0], [-2.118, -2.054, -8.945], [-8.495, -6.372, -7.501], [-8.495, -2.124, -7.501], [-4.247, -6.372, -7.501], [-4.247, -2.124, -7.501], [-8.495, 2.124, -7.501], [-8.495, -4.248, -6.048], [-8.495, 0.0, -6.048], [-4.247, -4.248, -6.048], [-4.247, 0.0, -6.048], [0.0, 0.0, -6.048], [-10.618, -4.248, -4.501], [-10.618, 0.0, -4.501], [-6.371, -4.248, -4.501], [-6.371, 0.0, -4.501], [-2.124, 0.0, -4.501], [-6.371, 2.124, -2.952], [-10.618, -2.124, -2.952], [-6.371, -6.372, -2.952], [-6.371, -2.124, -2.952], [-2.124, -2.124, -2.952], [-8.495, -6.372, -1.5], [-8.495, -2.124, -1.5], [-4.247, -6.372, -1.5], [-4.247, -2.124, -1.5], [-8.495, 2.124, -1.5], [-8.495, -4.248, -0.047], [-8.495, 0.0, -0.047], [-4.247, -4.248, -0.047], [-4.247, 0.0, -0.047], [0.0, 0.0, -0.047], [-10.618, -4.248, 1.5], [-10.618, 0.0, 1.5], [-6.371, -4.248, 1.5], [-6.371, 0.0, 1.5], [-2.124, 0.0, 1.5], [-6.371, 2.124, 3.048], [-10.618, -2.124, 3.048], [-6.371, -6.372, 3.048], [-6.371, -2.124, 3.048], [-2.124, -2.124, 3.048], [-8.495, -6.372, 4.501], [-8.495, -2.124, 4.501], [-4.247, -6.372, 4.501], [-4.247, -2.124, 4.501], [-8.495, 2.124, 4.501], [-8.495, -4.248, 5.954], [-8.495, 0.0, 5.954], [-4.247, -4.248, 5.954], [-4.247, 0.0, 5.954], [0.0, 0.0, 5.954], [-10.618, -4.248, 7.501], [-10.618, 0.0, 7.501], [-6.371, -4.248, 7.501], [-6.371, 0.0, 7.501], [-2.124, 0.0, 7.501], [-6.355, 2.134, 9.053], [-10.665, -2.124, 9.062], [-6.371, -6.391, 9.071], [-6.396, -2.118, 9.023], [-2.078, -2.122, 9.055], [-4.25, -1.992, 10.414], [-8.518, -2.173, 10.46], [-8.448, 2.061, 10.545], [-4.252, 2.107, 10.529], [-4.269, -6.388, 10.577], [-4.389, -4.08, 11.827], [-8.353, -0.129, 11.983], [-8.507, 4.157, 12.03], [-8.386, -4.264, 11.959], [-4.369, 0.027, 12.043], [-2.147, -4.064, 13.24], [-10.465, -4.481, 13.63], [-2.247, -0.027, 13.64], [-6.379, -3.758, 13.55], [-6.353, -0.394, 13.732], [-11.261, -2.108, 14.213], [-5.659, -6.11, 14.235], [-7.281, 1.739, 14.935], [-1.511, -2.247, 15.107], [-6.332, -1.645, 16.602], [-8.016, -2.867, 16.578], [-10.993, -2.434, 16.585], [-8.47, -5.846, 16.606], [-4.658, -0.348, 16.636], [-5.592, -6.285, 16.616], [-9.667, -4.155, 16.63], [-5.078, -3.325, 16.622], [-3.037, 0.904, 16.678], [-2.305, -3.704, 16.684], [-3.875, -4.978, 16.672], [-6.989, 3.068, 16.696], [-1.836, -0.735, 16.729], [-7.473, 0.032, 16.699], [-9.331, -1.168, 18.703], [-4.235, -7.988, 18.706], [-5.924, 1.377, 18.76], [-11.026, -2.455, 18.591], [-8.489, -5.834, 18.641], [-3.402, -2.034, 18.778], [-5.536, -6.307, 18.633], [-7.12, 3.137, 18.636], [-6.786, -4.577, 18.76], [-4.674, -0.342, 18.654], [-1.748, -0.697, 18.66], [-8.037, -2.85, 18.612], [-2.171, -3.768, 18.637], [-7.584, 0.047, 18.606], [-5.092, -3.303, 18.655], [-7.216, 3.062, 20.81], [-2.114, -3.712, 20.806], [-5.505, -6.268, 20.792], [-4.667, -0.326, 20.81], [-8.068, -2.878, 20.785], [-11.03, -2.447, 20.776], [-1.684, -0.76, 20.825], [-5.095, -3.297, 20.805], [-8.479, -5.851, 20.807], [-7.633, 0.111, 20.809], [-9.778, -4.162, 20.787], [-8.906, 1.786, 20.78], [-3.794, -4.99, 20.781], [-2.945, 0.934, 20.808], [-6.384, -1.581, 20.794], [-7.2, 3.075, 22.898], [-2.118, -3.719, 22.889], [-5.508, -6.273, 22.891], [-4.663, -0.329, 22.898], [-8.064, -2.871, 22.886], [-11.037, -2.452, 22.88], [-1.688, -0.751, 22.908], [-5.088, -3.301, 22.891], [-8.487, -5.859, 22.902], [-7.646, 0.106, 22.897], [-4.238, -7.974, 22.893], [-3.39, -2.025, 22.899], [-6.787, -4.576, 22.892], [-5.937, 1.37, 22.899], [-9.34, -1.173, 22.888], [-7.214, 3.072, 25.006], [-2.121, -3.722, 24.982], [-5.516, -6.28, 24.974], [-4.657, -0.321, 24.989], [-8.059, -2.879, 24.957], [-11.039, -2.453, 24.974], [-1.687, -0.746, 25.008], [-5.082, -3.296, 24.974], [-8.489, -5.852, 24.995], [-7.623, 0.108, 24.993], [-9.771, -4.163, 24.99], [-8.918, 1.808, 25.005], [-3.82, -4.998, 24.996], [-2.953, 0.951, 25.014], [-6.351, -1.593, 24.99]]}}], "notes_on_the_results": {"notes": ["at electron barriers under 0.10 eV the Fermi level is inside r²SCAN's own conduction band, whose electrons may hold the barrier up", "a negative interface energy may mean that the two crystals gain by reacting, or may come from where a free chemical potential was put in its range. The barrier is that of the arrangements found, and another search could give a different one", "the search could add or remove atoms at the chemical potentials given, as if from a reservoir, and the interface energy includes what that gained; had the two crystals been their only source, with pure elements left over or the alloy's proportions shifted, the same cells would give 1.72 J/m², or less if those elements reacted in turn", "along (001) this ordered alloy is a stack of pure planes, and the search tried only three of each face's four endings, so which parent compound's layer meets the contact, and a surplus of up to a plane, may come from that limit or from only a slight preference"]}, "run_times": ["structure search with the learned potential PET-MAD, 2 runs (77 to 205 atoms): 616 to 1,115 s each on 16 vCPUs (AMD EPYC, Intel Xeon).", "r²SCAN relaxation in our DFT code, 2 runs (77 to 205 atoms): 90 to 1,066 s each on 16 vCPUs (AMD EPYC).", "r²SCAN single point in our DFT code (77 atoms): 248 s on 16 vCPUs (Intel Xeon).", "r²SCAN single point in our DFT code (205 atoms): 317 s on 60 vCPUs (Intel Xeon)."]}